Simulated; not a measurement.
{"molecule": "HfI4", "what": "The cross section and rate for the ionisation of hafnium tetraiodide by electrons, with its polarisability, in the gas", "formula": "HfI4", "about": "Each species is calculated as one molecule in vacuum, in its lowest form found. Molecules are chosen to fill series, and some have never been made.", "series": ["The ions of MI4, in the gas", "The ions of HfX4, in the gas", "The ions of HfCl₄₋ₙIₙ, in the gas", "The ions of HfIₙ, in the gas", "The ions of HfI₄₋ₙ(NMe2)ₙ, in the gas"], "method": {"structure": "The lowest form found of the neutral, a singlet, from starts that the learned potential OrbMol-v2 proposed. It was relaxed in ωB97X-D3(BJ), in PySCF.", "cross_section": "The binary-encounter-Bethe (BEB) model of Kim and Rudd (Phys. Rev. A 50, 3954), a formula with no fitted constant, on the binding and kinetic energies of Hartree–Fock orbitals from PySCF 2.15.1. Those are in def2-TZVP. The level with the largest share (92%) of the orbital that ωB97X-D3(BJ)'s ion lacks is moved to ωB97M-V's vertical ionisation energy, as is any that lies above that, and the others keep Hartree–Fock's energies, which are often too deep. The rates depend strongly on those levels, so they're rougher than the peak. It's the total over all the ions that a collision gives, but leaves out excitation followed by autoionisation. Orbitals of like energies are listed together. Atoms beyond Ne have that basis uncontracted, and SBKJC core potentials, after Huo and Kim (Chem. Phys. Lett. 319, 576). Ionisation from those cores is left out.", "on_G₀W₀'s_levels": "The same sum, on ωB97X-D3(BJ)'s orbitals in that basis, with their binding energies from PySCF's G₀W₀ (density-fitted, by analytic continuation), and with no level moved. Each estimates a band of the photoelectron spectrum, without spin–orbit coupling, though beyond about 20 eV a real band often breaks up into satellites. Levels that DFT puts deeper than 40 eV only keep DFT's energies, and are marked so. A level's make-up is Löwdin's, in the free atoms' orbitals.", "dipole_and_polarisability": "ωB97M-V without its VV10 term, in PySCF, with all electrons in x2c-TZVPPall and diffuse functions. The polarisability is the electronic part alone, from the dipole in small static fields."}, "checks_against_measurements": ["On 1 measured peak cross section of a transition metal's compound, BEB on Hartree–Fock's levels is off by 0.30 Å² (2.0%), but that is too few to judge. BEB on G₀W₀'s levels is off by 9.7%.", "The rates, and the cross sections away from the peak, aren't checked.", "On 23 measured first photoelectron bands of transition metals' compounds (mostly closed shells), G₀W₀ is off by a mean of 0.25 eV (2.6%) and at most 0.7 eV, which passes the limit of 5% that was set beforehand. Their deeper levels aren't checked.", "On 16 measured polarisabilities (of hydrides, halides, three metallocenes and OsO4), ωB97M-V is off by a mean of 0.31 Å³ (3.6%), which passes the limit of 6% that was set beforehand, as do its trends. It had no case like this one, so this counts as unchecked."], "vertical_ionisation_energy_eV": {"ωB97M-V": 9.57, "PBE0-D3(BJ)": 9.17, "r²SCAN-D4": 8.94, "B2GP-PLYP-D3(BJ)": 9.33, "CCSD(T)": 9.46}, "Hartree–Fock_orbitals_[binding_eV,kinetic_eV,electrons]": [[10.2, 13.7, 6, "moved to the ionisation energy"], [11.3, 12.4, 6], [11.6, 12.8, 4], [12.1, 17.6, 6], [13.3, 14.0, 2], [24.5, 11.3, 6], [25.0, 10.0, 2], [47.4, 43.5, 6], [84.2, 33.2, 2]], "BEB_cross_section_Å²": {"10 eV": 0.289, "12 eV": 2.08, "15 eV": 7.16, "20 eV": 13.7, "30 eV": 20.5, "50 eV": 24.1, "70 eV": 23.7, "100 eV": 21.6, "200 eV": 15.8, "500 eV": 8.67, "1000 eV": 5.12}, "its_peak": {"eV": 55, "Å²": 24.2}, "BEB_rate_coefficient_for_Maxwellian_electrons_m³_per_s": {"kT = 2 eV": {"value": 1.2e-15, "with_the_methods'_highest_and_lowest_ionisation_energies": [1.2e-15, 1.5e-15]}, "kT = 3 eV": {"value": 8.7e-15, "with_the_methods'_highest_and_lowest_ionisation_energies": [8.7e-15, 1e-14]}, "kT = 5 eV": {"value": 5e-14, "with_the_methods'_highest_and_lowest_ionisation_energies": [5e-14, 5.5e-14]}, "kT = 10 eV": {"value": 2.2e-13, "with_the_methods'_highest_and_lowest_ionisation_energies": [2.2e-13, 2.3e-13]}}, "on_G₀W₀'s_levels": {"G₀W₀_levels_[binding_eV,kinetic_eV,electrons,make-up]": [[9.8, 13.9, 6, "100% I 5p"], [10.7, 12.6, 6, "92% I 5p"], [11.0, 13.3, 4, "76% I 5p, 23% Hf 5d"], [11.2, 18.1, 6, "79% I 5p"], [12.5, 14.1, 2, "76% I 5p"], [21.0, 11.5, 6, "92% I 5s"], [21.3, 10.2, 2, "83% I 5s"], [43.0, 43.3, 6, "98% Hf 5p", "DFT's"], [75.3, 33.7, 2, "98% Hf 5s", "DFT's"]], "BEB_cross_section_Å²": {"10 eV": 0.128, "12 eV": 2.71, "15 eV": 8.3, "20 eV": 15.1, "30 eV": 22.6, "50 eV": 26.2, "70 eV": 25.6, "100 eV": 23.4, "200 eV": 16.9, "500 eV": 9.26, "1000 eV": 5.46}, "its_peak": {"eV": 54, "Å²": 26.3}, "BEB_rate_coefficient_for_Maxwellian_electrons_m³_per_s": {"kT = 2 eV": 1.3e-15, "kT = 3 eV": 9.9e-15, "kT = 5 eV": 5.6e-14, "kT = 10 eV": 2.4e-13}, "agreement": "Its first level, at 9.79 eV, is within 1% of ωB97M-V's vertical ionisation energy without its spin–orbit shift. Its peak is 9% above that on Hartree–Fock's levels, and its rate at kT = 3 eV is 14% above theirs."}, "in_ωB97M-V": {"dipole_moment_D": 0.0, "mean_polarisability_Å³": 26.7}, "atoms_in_ωB97X-D3(BJ)_Å": "Hf 0.000 0.000 0.000; I 0.630 -2.559 0.141; I 0.108 0.796 -2.514; I 1.704 1.409 1.441; I -2.444 0.361 0.929", "run_times": ["ωB97X-D3(BJ) relaxations of a neutral species, with its vibrations, and its single points in four functionals and with spin–orbit coupling, and its ions at that structure, its Hartree–Fock orbitals and its dipole in small fields, in PySCF (5 atoms): 1,155 s on 16 vCPUs (AMD EPYC).", "ωB97X-D3(BJ) single points of a neutral and its cation, with the neutral's Hartree–Fock orbitals and G0W0 levels, in PySCF (5 atoms): 106 s on 16 vCPUs (Intel Xeon)."]}